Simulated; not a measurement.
{"formula": "RbCr5S8", "space_group": "C2/m", "property": "Bader charges", "method": {"name": "r²SCAN, with Bader's analysis of the density", "program": "our DFT code", "known_error": "In our tests on over 100 crystals, our DFT code's and VASP's mean charges of an element differed by 0.01 e in the median, and by about 0.3 e at most, in perchlorates, where our DFT code's match a calculation with all the electrons."}, "notes": ["Sites are numbered by element in the order of the structure's list, and are given only where an element's atoms differ by 0.05 e or more.", "A Bader charge is not an oxidation state: in a salt it's usually smaller, and in an alloy it also counts how the atoms share the space.", "Our own script averages the atoms' charges, and gives any maximum of the density on a bond between two like atoms of a non-metal or metalloid to those atoms.", "The remaining notes are on the crystal's structure and ground state.", "r²SCAN can choose the wrong magnetic order, or give one to a crystal that really has none."], "caution": "The crystal's structure or ground state is in some doubt; see the notes after the results.", "structure": {"cell": {"a": 18.008, "b": 3.501, "c": 8.736, "beta": 105.38}, "sites": [["Rb", "2a", 0, 0, 0], ["Cr", "2d", 0, 0.5, 0.5], ["Cr", "4i", 0.1607, 0, 0.481], ["Cr", "4i", 0.2051, 0, 0.8331], ["S", "4i", 0.0761, 0, 0.6496], ["S", "4i", 0.2605, 0, 0.3414], ["S", "4i", 0.3281, 0, 0.015], ["S", "4i", 0.4126, 0, 0.6665]], "relaxed_in": "r²SCAN", "starting_structure": "a measured one from the Crystallography Open Database"}, "values": {"mean_charges_e": {"Rb": 0.85, "Cr": 1.4, "S": -0.98}, "charges_of_unlike_sites_e": {"S1": -0.98, "S2": -1.06, "S3": -0.91, "S4": -0.96}, "mean_basin_volumes_Å3": {"Rb": 26.3, "Cr": 9.6, "S": 23.9}}, "ground_state": {"method": "r²SCAN", "program": "our DFT code", "energy_above_hull_meV_per_atom": 0, "magnetic_order": "antiferromagnetic"}, "notes_on_the_results": {"notes": ["The remaining notes are on the crystal's structure and ground state.", "Without a U, the gap in r²SCAN of a compound with moments on an open d shell can be several times too narrow."]}, "run_times": {"this_property": ["Our DFT code, r²SCAN single point with Bader charges (28 atoms, 96 k-points, spin-polarised): 78 s on 16 vCPUs (AMD EPYC)."]}}